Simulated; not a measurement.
{"formula": "LaZn3P3", "space_group": "P6_3/mmc", "property": "relaxed structure and formation energy", "method": {"name": "r²SCAN", "program": "dft", "known_error": "On compounds other than oxides and halides in our tests, it missed measured formation enthalpies by 0.06 eV per atom and volumes by 1.6% on average. Its competing phases and elements may have used any of our builds. Put on one zero, their energies agreed within 0.13 meV per atom in nine of ten, but about one magnetic run in fifty ended in another state."}, "notes": ["The hull is built from a list of measured and predicted phases of these elements, in the same method. Most of those were relaxed by a learned potential and then loosely by DFT, which in a few left the potential's cell as it was.", "A label such as Zn1 counts that element's sites, in the structure's order.", "The formation energy is relative to double hcp La, hcp Zn and black P (measured enthalpies usually start from red P or else from white P, which lies higher).", "The relaxed crystal is itself among the listed phases, one from the Materials Project."], "caution": "Some of these results are doubtful; see the notes after them.", "structure": {"cell": {"a": 4.048, "c": 20.195}, "sites": [["La", "2a", 0, 0, 0], ["Zn", "2c", "1/3", "2/3", 0.25], ["Zn", "4f", "1/3", "2/3", 0.6314], ["P", "2d", "1/3", "2/3", 0.75], ["P", "4f", "1/3", "2/3", 0.09]], "relaxed_in": "r²SCAN", "before_relaxation": {"source": "a calculated one from the Materials Project", "space_group": "P6_3/mmc", "cell": {"a": 4.049, "c": 20.184}, "sites": [["La", "2a", 0, 0, 0], ["Zn", "2c", "1/3", "2/3", 0.25], ["Zn", "4f", "1/3", "2/3", 0.6312], ["P", "2d", "1/3", "2/3", 0.75], ["P", "4f", "1/3", "2/3", 0.0896]]}}, "values": {"formation_energy_eV_per_atom": -0.753, "energy_above_hull_meV_per_atom": 7, "cohesive_energy_eV_per_atom": 3.4, "band_gap_eV": 0.37, "gap_is_direct": false, "least_direct_gap_eV": 1.35, "density_g_per_cm3": 4.96, "volume_Å3_per_atom": 20.47, "magnetic_order": "none", "dimensions_of_bonding": 3, "is_polar": false, "nearest_neighbours_Å": {"Zn–P": 2.34, "La–P": 2.96}, "neighbours": {"La": "6 P at 2.96 Å [LaP₆ octahedron, angles 86 to 94°]", "Zn1": "3 P at 2.34 Å [ZnP₃ trigonal plane]", "Zn2": "4 P (1 at 2.39 and 3 at 2.48 Å) [ZnP₄ tetrahedron]", "P1": "5 Zn (3 at 2.34 and 2 at 2.39 Å)", "P2": "3 Zn at 2.48 Å and 3 La at 2.96 Å"}, "shortest_distances_of_other_pairs_Å": {"Zn–Zn": 3.35, "La–Zn": 3.54}, "lowest_mixture_of_other_formulas": [{"formula": "Zn3P2", "space_group": "P4_2/nmc", "share_of_atoms": 0.714, "formation_energy_eV_per_atom": -0.277, "structure_is_from": "the Materials Project"}, {"formula": "LaP", "space_group": "Fm-3m", "share_of_atoms": 0.286, "formation_energy_eV_per_atom": -1.823, "structure_is_from": "the Materials Project"}], "energy_above_that_mixture_meV_per_atom": -35}, "measured": ["Measured: band gap 0.4 eV (hexagonal ScAl3C3-type, powder, UV-Vis diffuse reflectance)."], "notes_on_the_results": {"notes": ["A learned potential took the relaxation's first steps, and DFT finished it. Its relaxation looked for no distortion of lower symmetry, except any that an order of spins or orbitals brings. A separate calculation of its harmonic phonons, in the same method, gave an imaginary mode. That may mean that the crystal would distort at 0 K. These values are for the structure as given.", "With a gap as narrow as this crystal's, r²SCAN can put the wrong valley lowest, as it does in Ge.", "Through its 6 P, La shares edges with 6 La and 6 Zn, and corners with 6 Zn. Through its 3 P, Zn1 shares corners with 12 Zn (Zn–P–Zn 90 to 120°). Through its 4 P, Zn2 shares edges with 3 La, and corners with 3 La and 10 Zn (Zn–P–Zn 90 to 180°).", "The crystal lies 7 meV per atom above another structure of this formula, one built by analogy with a form of LaZn₃As₃, in space group Pnma. That structure has a formation energy of −0.760 eV per atom and 19.5 Å³ per atom, and is listed with 28 atoms in its primitive cell. On its own mesh of k-points, that structure's gap is 0.4 eV in r²SCAN (a full calculation, which looks between those k-points, may find it up to 1 eV narrower, or closed).", "No moments survive from a start with parallel spins.", "The band gap is indirect, from Γ to M. The least direct gap lies at Γ.", "In r²SCAN, a gap as narrow as this crystal's is often half the real one, or less."]}, "run_times": {"relaxation_and_ground_state": ["r²SCAN single point, 3 runs (14 atoms): from 14 s (162 k-points) to 21 s (72 k-points, spin-polarised) on 4 vCPUs (AMD EPYC), summing to 52 s.", "r²SCAN relaxation (14 atoms, 98 k-points, 5 steps): 18 s on 4 vCPUs (AMD EPYC).", "r²SCAN single point with band energies (14 atoms, 128 k-points, bands at 67 k-points): 7 s on 16 vCPUs (AMD EPYC).", "r²SCAN single point with band energies, 2 runs (14 atoms, 128 k-points): 14 s (bands at 18 k-points) and 15 s (bands at 10 k-points) on 4 vCPUs (AMD EPYC).", "Together these used 8.5 vCPU-minutes."]}}